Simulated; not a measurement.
{"material": "OsB₂ on c-BN(001)", "family": "contacts to nitride semiconductors", "design": {"semiconductor": "c-BN", "face": "(001)", "contact": "OsB2"}, "name": "OsB₂ on c-BN(001)", "semiconductor": "c-BN", "semiconductor_face": "(001)", "contact": "OsB2", "contact_structure": "relaxed from COD 1510804", "contact_space_group": "Pmmn", "spin": "none, so any magnetic order is left out", "terminating_element": null, "segregated_element": null, "method": "Periodic cells of alternating semiconductor and contact, each with two interfaces and its own orientation of the contact, which takes the strain. The learned potential PET-MAD chose each cell's endings and arrangement. Our DFT code then relaxed all but the semiconductor's middle in r²SCAN (PAW, 480 eV). A barrier joins r²SCAN's Fermi level to the bulk's HSE06 band edges through the electrostatic potential in that middle, with spin–orbit coupling in the valence edge. It and the interface energy are means of the cell's two interfaces. The interface energy is against the bulk semiconductor and the strained contact, whose strain energy is the learned potential's, at the chemical potentials given, which are in the middle of any range that is left free, and against the pure element for any added atoms. That with no reservoir has each cell at the potentials that favour it least, of those that the two crystals allow. A relaxation has settled once its forces are under 0.12 eV/Å and the next step promises under 0.03 eV, or once they are under 0.35 eV/Å and two steps have gained under 0.03 eV.", "check_against_measurements": {"summary": "This method failed its comparison with measurements on such contacts. Against published electron barriers of 13 contacts on GaN and AlN, it was 1.16 eV off (root mean square), though studies of n-type and p-type layers differ by more than that among themselves. Within one study, the difference between two contacts was 1.00 eV off, which is worse than the 0.42 eV of predicting none. AlGaN₂, BN, most compounds and interface energies are unchecked. That comparison came before the search was made to favour stoichiometric faces, and a rerun of most of its cases was still worse than predicting none. The calculated gaps of GaN and AlN are 3.15 and 5.61 eV, against a measured 3.43 (Liu et al., MRS Proceedings) and 6.02 (Physical Review B 82, 075208, 2010). So these values are this method's, and aren't known to be a real contact's.", "properties": {}}, "notes": ["with one cell, the barrier is that of the arrangement found, and another search could give a different one", "every interface is clean and at 0 K; the search lets the outer 3 to 4 Å of each crystal mix, which for a reactive metal can take up most or all of the contact, as that may be only 11 Å thick", "the search is short and can miss the lowest arrangement, and the barriers have no image lowering or band bending", "the k-mesh is shifted to leave out the zone's centre, so states at a band's very edge aren't sampled; a negative barrier means that the Fermi level lies in the band, and its size is rough", "VASP supplied the band edges' small steps from the k-mesh to the true extrema, and the spin–orbit shift", "in choosing the cells, any more or less N than a stoichiometric face has was priced at whichever end of the semiconductor's range of chemical potentials favours it least"], "electron_barrier_eV": 2.53, "hole_barrier_eV": 3.26, "hse06_band_gap_eV": 5.78, "interface_energy_J_per_m2": 4.29, "interface_energy_with_no_reservoir_J_per_m2": 4.37, "values_are": "means over the cells", "cells_without_a_result": 0, "barrier_standard_error_eV": 0.27, "barrier_standard_error_is": "from the 0.27 eV by which such a contact's cells usually scatter", "chemical_potentials_against_the_elements_eV": {"B": -0.17, "N": -2.47, "Os": -0.35}, "cells": [{"contact_face": "(111)", "contact_strains_percent": [4.8, -4.7], "area_angstrom2": 52.2, "formula": "B124N81Os20", "electron_barrier_eV": 2.53, "hole_barrier_eV": 3.26, "interface_energy_J_per_m2": 4.29, "rough_electron_barriers_at_the_semiconductors_upper_and_lower_faces_from_the_field_in_its_middle_eV": [2.62, 2.43], "k_mesh": [6, 4, 1], "largest_force_eV_per_angstrom": 0.309, "relaxation_settled": true, "thickest_mixed_layer_angstrom": 0.0, "contact_atoms": 65, "contact_atoms_over_3.6_angstrom_from_the_semiconductors": 29, "structure_from_the_learned_potential": {"lattice_angstrom": [[-5.11, 0.0, 0.0], [-2.555, -10.22, 0.0], [2.44, 3.235, 29.988]], "species": ["Os", "Os", "B", "B", "B", "B", "B", "B", "Os", "Os", "B", "Os", "B", "Os", "B", "B", "N", "B", "B", "B", "B", "B", "B", "B", "B", "N", "N", "N", "N", "N", "N", "N", "N", "B", "B", "B", "B", "B", "B", "B", "B", "N", "N", "N", "N", "N", "N", "N", "N", "B", "B", "B", "B", "B", "B", "B", "B", "N", "N", "N", "N", "N", "N", "N", "N", "B", "B", "B", "B", "B", "B", "B", "B", "N", "N", "N", "N", "N", "N", "N", "N", "B", "B", "B", "B", "B", "B", "B", "B", "N", "N", "N", "N", "N", "N", "N", "N", "B", "B", "B", "B", "B", "B", "B", "B", "N", "N", "N", "N", "N", "N", "N", "N", "B", "B", "B", "B", "B", "B", "B", "B", "N", "N", "N", "N", "N", "N", "N", "N", "B", "B", "B", "B", "B", "B", "B", "B", "N", "N", "N", "N", "N", "N", "N", "N", "B", "B", "B", "B", "B", "B", "B", "B", "N", "N", "N", "N", "N", "N", "N", "N", "B", "B", "B", "B", "B", "B", "B", "B", "N", "N", "N", "N", "N", "N", "N", "N", "B", "B", "B", "B", "B", "B", "B", "B", "B", "B", "B", "Os", "Os", "Os", "B", "Os", "B", "B", "B", "B", "B", "B", "Os", "Os", "Os", "Os", "B", "B", "B", "B", "B", "B", "B", "B", "Os", "Os", "Os", "Os", "B", "B", "B", "B", "B", "B", "B", "B", "Os", "Os"], "cartesian_positions_angstrom": [[-3.737, -9.512, -12.771], [-4.978, -4.353, -12.61], [-3.63, -5.994, -12.502], [-3.373, -3.043, -12.069], [-7.162, -8.322, -11.998], [-5.08, -2.355, -11.75], [-3.745, -7.631, -11.67], [-7.326, -9.993, -11.276], [-3.214, -1.134, -11.135], [-2.157, -6.394, -11.002], [-3.472, -4.604, -11.005], [-1.707, -3.531, -10.79], [-3.891, -10.284, -10.743], [-5.397, -8.713, -10.703], [-5.067, -4.726, -10.336], [-5.213, -1.29, -10.29], [-5.202, -6.151, -9.819], [-3.71, -3.946, -9.149], [-3.815, -6.421, -9.142], [-4.008, -1.286, -9.023], [-4.123, -8.966, -8.988], [-6.346, -6.324, -8.91], [-1.043, -1.291, -8.899], [-6.228, -8.912, -8.873], [-1.318, -3.816, -8.857], [-3.82, -2.586, -8.222], [-3.822, -7.695, -8.199], [-3.761, -5.144, -8.156], [-1.313, 0.002, -8.135], [-6.432, -10.211, -8.133], [-6.407, -7.642, -8.082], [-1.248, -2.549, -8.06], [-1.292, -5.073, -8.036], [-2.568, -2.558, -7.21], [-5.072, -5.105, -7.206], [-2.571, -7.665, -7.21], [-5.067, -2.577, -7.194], [-2.579, -0.015, -7.194], [-5.098, -7.652, -7.193], [-2.568, -10.196, -7.187], [-2.556, -5.109, -7.172], [-2.576, -1.283, -6.322], [-5.107, -8.942, -6.319], [-2.56, -3.83, -6.301], [-5.078, -3.838, -6.31], [-5.1, -1.276, -6.326], [-5.093, -6.384, -6.319], [-2.57, -6.392, -6.31], [-2.568, -8.932, -6.314], [-1.269, -3.831, -5.408], [-1.279, -1.287, -5.414], [-6.39, -6.39, -5.412], [-3.819, -3.827, -5.392], [-3.83, -6.385, -5.394], [-6.393, -8.934, -5.406], [-3.838, -1.271, -5.405], [-3.829, -8.943, -5.399], [-1.274, -2.557, -4.514], [-6.388, -10.217, -4.518], [-1.276, -5.112, -4.519], [-3.834, -2.546, -4.505], [-3.833, -7.666, -4.506], [-1.276, -0.007, -4.515], [-6.391, -7.661, -4.512], [-3.826, -5.106, -4.502], [-5.111, -10.22, -3.61], [-5.111, -7.664, -3.608], [-5.107, -5.111, -3.609], [-2.55, -10.218, -3.608], [-2.555, -7.667, -3.603], [-2.551, -5.108, -3.604], [-2.55, -2.555, -3.606], [-5.112, -2.552, -3.605], [-5.11, -8.942, -2.71], [-5.11, -6.387, -2.71], [-5.11, -3.832, -2.71], [-2.555, -8.942, -2.71], [-2.555, -6.387, -2.71], [-2.555, -3.832, -2.71], [-2.555, -1.278, -2.71], [-5.11, -1.278, -2.71], [-1.278, -1.278, -1.807], [-3.832, -8.942, -1.807], [-3.832, -6.387, -1.807], [-3.832, -1.278, -1.807], [-6.387, -8.942, -1.807], [-6.387, -6.387, -1.807], [-1.278, -3.832, -1.807], [-3.832, -3.832, -1.807], [-1.278, 0.0, -0.903], [-3.832, -7.665, -0.903], [-3.832, -5.11, -0.903], [-3.832, 0.0, -0.903], [-6.387, -7.665, -0.903], [-6.387, -5.11, -0.903], [-1.278, -2.555, -0.903], [-3.832, -2.555, -0.903], [-5.11, -2.555, 0.0], [0.0, 0.0, 0.0], [-2.555, -7.665, 0.0], [-2.555, -2.555, 0.0], [-2.555, 0.0, 0.0], [-5.11, -7.665, 0.0], [-5.11, -5.11, 0.0], [-2.555, -5.11, 0.0], [-5.11, -1.278, 0.903], [-2.555, -8.942, 0.903], [-2.555, -6.387, 0.903], [-2.555, -1.278, 0.903], [-5.11, -8.942, 0.903], [-5.11, -6.387, 0.903], [-5.11, -3.832, 0.903], [-2.555, -3.832, 0.903], [-3.832, -3.832, 1.807], [-3.832, -1.278, 1.807], [-6.387, -8.942, 1.807], [-1.278, -3.832, 1.807], [-1.278, -1.278, 1.807], [-3.832, -8.942, 1.807], [-3.832, -6.387, 1.807], [-6.387, -6.387, 1.807], [-3.832, -2.555, 2.71], [-3.832, 0.0, 2.71], [-6.387, -7.665, 2.71], [-1.278, -2.555, 2.71], [-1.278, 0.0, 2.71], [-3.832, -7.665, 2.71], [-3.832, -5.11, 2.71], [-6.387, -5.11, 2.71], [-2.56, -5.109, 3.605], [-2.552, -2.554, 3.6], [-2.551, 0.001, 3.604], [-5.109, -5.111, 3.604], [-5.111, -2.551, 3.605], [0.004, -0.001, 3.605], [-2.552, -7.663, 3.602], [-5.11, -7.663, 3.604], [-5.118, -3.826, 4.502], [-5.105, -8.943, 4.505], [-2.565, -3.829, 4.504], [-2.549, -8.945, 4.506], [-2.565, -6.388, 4.516], [-5.116, -6.386, 4.515], [-2.548, -1.282, 4.519], [-5.105, -1.276, 4.528], [-6.372, -8.942, 5.393], [-1.288, -3.827, 5.39], [-3.826, -8.943, 5.393], [-3.846, -3.828, 5.394], [-3.846, -6.394, 5.406], [-6.395, -6.388, 5.402], [-1.274, -1.278, 5.416], [-3.816, -1.281, 5.416], [-3.874, -5.097, 6.298], [-6.381, -7.679, 6.302], [-3.837, -7.685, 6.305], [-6.346, -10.21, 6.315], [-1.306, -5.092, 6.306], [-3.815, -10.204, 6.317], [-1.286, -2.568, 6.322], [-3.828, -2.572, 6.332], [-7.624, -10.196, 7.166], [-2.611, -5.09, 7.165], [-2.551, -7.666, 7.176], [-5.105, -7.685, 7.2], [-5.129, -2.581, 7.206], [-5.149, -5.104, 7.202], [-5.064, -10.2, 7.228], [-2.544, -2.592, 7.232], [-5.069, -1.26, 8.035], [-2.612, -6.353, 8.017], [-5.153, -6.428, 8.072], [-2.478, -8.928, 8.124], [-2.491, -1.287, 8.164], [-2.625, -3.858, 8.169], [-5.054, -8.93, 8.223], [-5.182, -3.842, 8.208], [-3.812, -1.398, 8.872], [-3.88, -6.389, 8.878], [-6.47, -6.246, 8.9], [-1.157, -1.111, 8.957], [-6.332, -8.986, 9.012], [-1.39, -4.179, 9.039], [-3.923, -3.833, 9.149], [-3.657, -8.9, 9.145], [-6.17, -5.46, 10.334], [-0.877, -0.293, 10.358], [-4.33, -5.384, 10.317], [-3.088, -7.173, 10.645], [-4.302, -1.919, 10.724], [-6.606, -9.376, 11.094], [-2.515, -0.617, 11.115], [-2.619, -4.163, 11.133], [-4.805, -8.052, 11.528], [-0.897, -2.915, 11.662], [-2.651, -2.23, 11.999], [-6.496, -7.385, 11.919], [-5.0, -9.592, 12.548], [-6.171, -4.483, 12.547], [-0.974, -0.937, 12.593], [-4.77, -6.056, 12.484], [-3.058, -8.32, 13.137], [-4.348, -3.211, 13.23], [-6.773, -9.898, 13.266], [-2.867, -4.746, 13.162], [-2.603, -1.927, 13.815], [-6.452, -7.017, 13.692], [-4.37, -1.242, 14.109], [-3.114, -6.328, 13.99], [-6.62, -8.579, 14.65], [-2.778, -3.503, 14.699], [-5.196, -10.175, 14.69], [-1.341, -5.06, 14.648], [-4.733, -7.249, 15.151], [-0.9, -2.172, 15.314], [-3.342, -8.817, 15.285], [-4.581, -3.743, 15.339], [-4.275, -0.925, 15.938], [-3.014, -6.017, 15.829], [-0.912, -0.198, 16.153], [-4.764, -5.353, 16.153], [-3.208, -7.569, 16.715], [-4.472, -2.496, 16.859], [-6.893, -9.151, 16.75], [-3.05, -4.087, 16.838]]}, "structure_relaxed_in_r2scan": {"lattice_angstrom": [[-5.11, 0.0, 0.0], [-2.555, -10.22, 0.0], [2.528, 3.159, 29.993]], "species": ["Os", "Os", "B", "B", "B", "B", "B", "B", "Os", "Os", "B", "Os", "B", "Os", "B", "B", "N", "B", "B", "B", "B", "B", "B", "B", "B", "N", "N", "N", "N", "N", "N", "N", "N", "B", "B", "B", "B", "B", "B", "B", "B", "N", "N", "N", "N", "N", "N", "N", "N", "B", "B", "B", "B", "B", "B", "B", "B", "N", "N", "N", "N", "N", "N", "N", "N", "B", "B", "B", "B", "B", "B", "B", "B", "N", "N", "N", "N", "N", "N", "N", "N", "B", "B", "B", "B", "B", "B", "B", "B", "N", "N", "N", "N", "N", "N", "N", "N", "B", "B", "B", "B", "B", "B", "B", "B", "N", "N", "N", "N", "N", "N", "N", "N", "B", "B", "B", "B", "B", "B", "B", "B", "N", "N", "N", "N", "N", "N", "N", "N", "B", "B", "B", "B", "B", "B", "B", "B", "N", "N", "N", "N", "N", "N", "N", "N", "B", "B", "B", "B", "B", "B", "B", "B", "N", "N", "N", "N", "N", "N", "N", "N", "B", "B", "B", "B", "B", "B", "B", "B", "N", "N", "N", "N", "N", "N", "N", "N", "B", "B", "B", "B", "B", "B", "B", "B", "B", "B", "B", "Os", "Os", "Os", "B", "Os", "B", "B", "B", "B", "B", "B", "Os", "Os", "Os", "Os", "B", "B", "B", "B", "B", "B", "B", "B", "Os", "Os", "Os", "Os", "B", "B", "B", "B", "B", "B", "B", "B", "Os", "Os"], "cartesian_positions_angstrom": [[-3.794, -9.488, -12.729], [-5.022, -4.288, -12.616], [-3.678, -5.896, -12.502], [-3.412, -2.959, -12.053], [-7.204, -8.248, -11.969], [-5.09, -2.267, -11.743], [-3.76, -7.53, -11.681], [-7.274, -9.928, -11.293], [-3.088, -1.019, -11.093], [-2.185, -6.297, -11.075], [-3.495, -4.531, -11.009], [-1.696, -3.433, -10.781], [-3.806, -10.074, -10.625], [-5.409, -8.602, -10.706], [-5.116, -4.766, -10.376], [-5.157, -1.229, -10.317], [-5.195, -6.219, -9.824], [-3.665, -3.926, -9.158], [-3.799, -6.406, -9.129], [-3.96, -1.268, -9.03], [-4.044, -8.984, -9.031], [-6.371, -6.336, -8.944], [-1.175, -1.302, -9.018], [-6.244, -8.908, -8.899], [-1.332, -3.824, -8.876], [-3.836, -2.579, -8.212], [-3.803, -7.683, -8.197], [-3.758, -5.123, -8.16], [-1.324, -0.019, -8.125], [-6.436, -10.207, -8.125], [-6.4, -7.641, -8.078], [-1.269, -2.547, -8.074], [-1.279, -5.087, -8.048], [-2.574, -2.551, -7.229], [-5.067, -5.102, -7.223], [-2.566, -7.666, -7.222], [-5.095, -2.565, -7.22], [-2.584, -0.018, -7.209], [-5.09, -7.656, -7.22], [-2.584, -10.206, -7.212], [-2.549, -5.111, -7.19], [-2.578, -1.282, -6.316], [-5.115, -8.945, -6.319], [-2.566, -3.824, -6.31], [-5.087, -3.83, -6.315], [-5.11, -1.276, -6.322], [-5.082, -6.387, -6.324], [-2.558, -6.39, -6.305], [-2.57, -8.938, -6.315], [-1.276, -3.831, -5.42], [-1.283, -1.286, -5.419], [-6.381, -6.386, -5.419], [-3.828, -3.826, -5.404], [-3.823, -6.389, -5.406], [-6.395, -8.939, -5.413], [-3.843, -1.274, -5.41], [-3.839, -8.939, -5.412], [-1.279, -2.557, -4.516], [-6.392, -10.218, -4.512], [-1.274, -5.108, -4.516], [-3.835, -2.549, -4.505], [-3.835, -7.665, -4.506], [-1.281, -0.003, -4.52], [-6.385, -7.661, -4.516], [-3.828, -5.108, -4.509], [-5.112, -10.22, -3.611], [-5.111, -7.666, -3.608], [-5.106, -5.11, -3.61], [-2.559, -10.22, -3.611], [-2.554, -7.665, -3.61], [-2.554, -5.11, -3.609], [-2.555, -2.554, -3.608], [-5.113, -2.554, -3.609], [-5.11, -8.942, -2.71], [-5.11, -6.387, -2.71], [-5.11, -3.832, -2.71], [-2.555, -8.942, -2.71], [-2.555, -6.387, -2.71], [-2.555, -3.832, -2.71], [-2.555, -1.278, -2.71], [-5.11, -1.278, -2.71], [-1.278, -1.278, -1.807], [-3.832, -8.942, -1.807], [-3.832, -6.387, -1.807], [-3.832, -1.278, -1.807], [-6.387, -8.942, -1.807], [-6.387, -6.387, -1.807], [-1.278, -3.832, -1.807], [-3.832, -3.832, -1.807], [-1.278, 0.0, -0.903], [-3.832, -7.665, -0.903], [-3.832, -5.11, -0.903], [-3.832, 0.0, -0.903], [-6.387, -7.665, -0.903], [-6.387, -5.11, -0.903], [-1.278, -2.555, -0.903], [-3.832, -2.555, -0.903], [-5.11, -2.555, 0.0], [0.0, 0.0, 0.0], [-2.555, -7.665, 0.0], [-2.555, -2.555, 0.0], [-2.555, 0.0, 0.0], [-5.11, -7.665, 0.0], [-5.11, -5.11, 0.0], [-2.555, -5.11, 0.0], [-5.11, -1.278, 0.903], [-2.555, -8.942, 0.903], [-2.555, -6.387, 0.903], [-2.555, -1.278, 0.903], [-5.11, -8.942, 0.903], [-5.11, -6.387, 0.903], [-5.11, -3.832, 0.903], [-2.555, -3.832, 0.903], [-3.832, -3.832, 1.807], [-3.832, -1.278, 1.807], [-6.387, -8.942, 1.807], [-1.278, -3.832, 1.807], [-1.278, -1.278, 1.807], [-3.832, -8.942, 1.807], [-3.832, -6.387, 1.807], [-6.387, -6.387, 1.807], [-3.832, -2.555, 2.71], [-3.832, 0.0, 2.71], [-6.387, -7.665, 2.71], [-1.278, -2.555, 2.71], [-1.278, 0.0, 2.71], [-3.832, -7.665, 2.71], [-3.832, -5.11, 2.71], [-6.387, -5.11, 2.71], [-2.558, -5.106, 3.611], [-2.556, -2.559, 3.612], [-2.553, -0.004, 3.612], [-5.113, -5.104, 3.608], [-5.11, -2.559, 3.611], [0.003, -0.0, 3.615], [-2.554, -7.662, 3.611], [-5.11, -7.67, 3.606], [-5.119, -3.825, 4.513], [-5.102, -8.947, 4.505], [-2.562, -3.83, 4.517], [-2.548, -8.943, 4.509], [-2.561, -6.384, 4.514], [-5.115, -6.388, 4.5], [-2.55, -1.284, 4.522], [-5.105, -1.283, 4.52], [-6.37, -8.942, 5.406], [-1.287, -3.831, 5.415], [-3.826, -8.942, 5.407], [-3.848, -3.82, 5.414], [-3.849, -6.396, 5.407], [-6.388, -6.392, 5.408], [-1.271, -1.276, 5.427], [-3.821, -1.283, 5.431], [-3.87, -5.099, 6.286], [-6.379, -7.678, 6.304], [-3.83, -7.681, 6.31], [-6.336, -10.21, 6.32], [-1.309, -5.103, 6.301], [-3.811, -10.204, 6.325], [-1.285, -2.563, 6.331], [-3.828, -2.564, 6.349], [-7.616, -10.188, 7.182], [-2.619, -5.094, 7.172], [-2.544, -7.664, 7.197], [-5.101, -7.684, 7.22], [-5.133, -2.578, 7.238], [-5.148, -5.109, 7.205], [-5.053, -10.204, 7.262], [-2.542, -2.592, 7.263], [-5.064, -1.243, 8.046], [-2.616, -6.354, 8.025], [-5.157, -6.423, 8.075], [-2.475, -8.925, 8.126], [-2.486, -1.29, 8.18], [-2.631, -3.871, 8.165], [-5.023, -8.931, 8.224], [-5.185, -3.854, 8.2], [-3.807, -1.369, 8.91], [-3.89, -6.384, 8.898], [-6.472, -6.222, 8.906], [-1.143, -1.16, 9.003], [-6.309, -8.981, 9.016], [-1.4, -4.203, 9.036], [-3.943, -3.827, 9.153], [-3.615, -8.884, 9.195], [-6.184, -5.419, 10.323], [-0.857, -0.353, 10.42], [-4.372, -5.383, 10.344], [-3.057, -7.099, 10.701], [-4.332, -1.929, 10.744], [-6.637, -9.4, 11.025], [-2.522, -0.609, 11.152], [-2.638, -4.197, 11.132], [-4.783, -8.031, 11.544], [-0.897, -2.936, 11.654], [-2.621, -2.238, 11.976], [-6.446, -7.375, 11.902], [-4.984, -9.574, 12.51], [-6.145, -4.506, 12.542], [-0.989, -0.935, 12.63], [-4.752, -6.055, 12.56], [-3.015, -8.328, 13.129], [-4.322, -3.202, 13.229], [-6.734, -9.875, 13.272], [-2.842, -4.741, 13.186], [-2.597, -1.932, 13.82], [-6.422, -7.019, 13.71], [-4.332, -1.226, 14.087], [-3.055, -6.324, 14.006], [-6.589, -8.573, 14.651], [-2.753, -3.503, 14.684], [-5.164, -10.174, 14.712], [-1.32, -5.067, 14.692], [-4.693, -7.262, 15.151], [-0.872, -2.154, 15.285], [-3.304, -8.817, 15.299], [-4.561, -3.756, 15.345], [-4.251, -0.922, 15.934], [-2.997, -6.017, 15.849], [-0.873, -0.198, 16.159], [-4.729, -5.371, 16.173], [-3.126, -7.569, 16.677], [-4.425, -2.482, 16.791], [-6.851, -9.15, 16.761], [-3.009, -4.067, 16.832]]}}], "notes_on_the_results": {"notes": ["the search could add or remove atoms at the chemical potentials given, as if from a reservoir, and the interface energy includes what that gained; had the two crystals been their only source, with pure elements left over, the same cells would give 4.37 J/m², or less if those elements reacted in turn"]}, "run_times": ["structure search with the learned potential PET-MAD (225 atoms): 1,102 s on 16 vCPUs (Intel Xeon).", "r²SCAN relaxation in our DFT code (225 atoms): 545 s on 16 vCPUs (AMD EPYC).", "r²SCAN single point in our DFT code (225 atoms): 899 s on 16 vCPUs (Intel Xeon)."]}